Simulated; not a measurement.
{"material": "amorphous Sn₆₃Zn₃₇ oxide", "family": "amorphous oxide semiconductors", "design": {"base": "Sn", "second": "Zn", "second_percent": 37, "third": null, "third_percent": 0, "fourth": null, "fourth_percent": 0}, "nominal_atomic_percent": {"O": 61.98, "Sn": 23.95, "Zn": 14.07}, "method": "One cell of this glass, which learned potentials quenched from the melt and DFT then relaxed. One cell's values scatter about the glass's. Springs kept the hot anions from pairing. So fast a quench leaves more disorder than a real glass has, and the composition may really crystallise or unmix. VASP then calculated the cells in r²SCAN+rVV10 at one k-point, without spin. A cell counts as relaxed if no force is over 0.15 eV/Å. A learned potential proposes how the ions follow a strain or a field, and directions in which it slides are pinned. That can leave one cell's modulus a fifth too high. The moduli are Voigt's averages, an upper bound. Neighbours are counted within 1.32 times the cation's usual distance to its three nearest anions, and their means are over the cations. The mean bond length averages each kind of bond's median. The formation energy is from the elements' crystals and molecules, whose runs had their own cutoff and k-meshes, with no correction. The electrons' responses are plain r²SCAN's. ε∞ is from our DFT code, by perturbation theory on a 3×3×3 mesh, with the cells as VASP had relaxed them. The ions' part of κ is VASP's, with Born charges from a finite field at one k-point. The spectrum is VASP's, of independent electrons on a 3×3×3 mesh, with the empty bands raised by HSE06's shift. Tauc's line is fitted where α is 30,000 to 200,000 per cm, and no gap is given where it ends well below the cells' lowest transitions. The index is at 633 nm, from our DFT code's ε∞, with that spectrum's dispersion.", "check_against_measurements": {"summary": "Against measurements on dense films and bulk glasses of oxides and oxynitrides, this method's mean error, and its root-mean-square error in a change, were: density 1% low and 5% (45 cases); Young's modulus 18% low and 21% (29 cases); index 1% high and 3% (34 cases); dielectric constant κ 3% low and 37% (76 cases); Tauc gap 13% low and 23% (31 cases, and 1 with no value). Over amorphous materials of all sorts, they were 1% high and 2% for 50 bond lengths, and 1% high and 13% for 53 coordination numbers. No formation energy or thermal conductivity was compared. Those cases had ε∞ from VASP's finite field at one k-point, so the index and κ with our DFT code's ε∞ haven't been compared with measurements.", "properties": {"density": {"bar": "met", "least_change_taken_as_resolved": "12%"}, "Young's modulus": {"bar": "missed, with an error in a change of 21% (23% among films), against a bar of 11% and 64% for predicting no change", "least_change_taken_as_resolved": "26%"}, "refractive index": {"bar": "missed, with an error in a change of 4.1% among films, against a bar of 3.5% and 19% for predicting no change", "least_change_taken_as_resolved": "7%"}, "dielectric constant κ": {"bar": "missed, with an error in a change of 37% (45% among films), against a bar of 15% and 90% for predicting no change", "least_change_taken_as_resolved": "57%"}, "mean bond length": {"bar": "missed, with an error in a change of 2.7% among films, against a bar of 2% and 22% for predicting no change", "least_change_taken_as_resolved": "4%"}, "mean coordination number": {"bar": "missed, with an error in a change of 13% (15% among films), against a bar of 10% and 69% for predicting no change", "least_change_taken_as_resolved": "17%"}}}, "atoms_in_the_cell": {"O": 62, "Sn": 24, "Zn": 14}, "density_g_per_cm3": 6.479, "youngs_modulus_gpa": 124.915, "mean_coordination": 5.526, "mean_bond_length_angstrom": 2.059, "formation_energy_ev_per_atom": -1.717, "static_dielectric_constant": 15.276, "refractive_index": 2.14, "bulk_modulus_gpa": 101.275, "shear_modulus_gpa": 48.251, "electronic_dielectric_constant": 4.346, "hse06_gap_between_levels_at_gamma_ev": 2.194, "failures": [], "structure_from_the_learned_potential": {"cubic_cell_side_angstrom": 10.696, "positions_angstrom": {"O": [[3.744, 3.307, 4.609], [1.745, 9.836, 7.847], [0.539, 3.885, 7.468], [3.624, 8.308, 6.203], [8.385, 3.512, 1.642], [0.142, 2.294, 1.348], [9.203, 5.231, 5.574], [2.851, 2.861, 2.047], [6.115, 9.373, 6.413], [3.421, 8.449, 3.185], [8.402, 3.271, 7.514], [9.928, 0.601, 9.421], [4.448, 0.325, 4.299], [6.707, 1.21, 9.609], [7.752, 0.677, 6.78], [5.708, 2.005, 1.723], [7.012, 10.299, 3.651], [2.116, 0.509, 5.592], [3.764, 10.528, 1.6], [2.769, 5.457, 1.841], [3.903, 7.705, 0.635], [8.684, 8.04, 2.538], [0.999, 7.731, 1.652], [0.143, 4.758, 2.576], [1.375, 10.357, 0.306], [3.735, 4.729, 10.019], [6.242, 4.025, 10.53], [4.752, 10.055, 9.421], [7.087, 8.971, 9.002], [9.778, 10.622, 4.714], [1.582, 7.918, 9.619], [9.062, 5.835, 0.453], [1.473, 0.587, 2.717], [1.006, 4.975, 10.338], [9.182, 3.113, 9.963], [6.431, 3.486, 5.339], [7.156, 6.482, 7.894], [3.772, 1.974, 10.468], [6.378, 6.631, 0.062], [9.811, 9.278, 7.55], [1.036, 7.74, 6.426], [5.384, 4.927, 2.199], [1.031, 2.738, 4.276], [6.32, 6.202, 5.38], [3.007, 3.11, 7.315], [9.844, 6.255, 8.195], [8.845, 2.493, 4.085], [9.545, 8.531, 10.186], [5.814, 4.133, 7.783], [1.285, 5.654, 4.876], [3.738, 6.042, 4.185], [4.584, 7.34, 8.549], [10.544, 1.393, 6.727], [2.203, 5.857, 7.659], [8.873, 0.691, 2.008], [1.178, 8.96, 4.197], [1.336, 2.406, 9.539], [6.222, 9.71, 1.077], [8.459, 8.099, 5.482], [5.873, 7.812, 3.058], [7.743, 5.44, 3.145], [4.88, 1.05, 7.087]], "Sn": [[1.926, 1.567, 0.645], [10.24, 2.364, 8.435], [6.297, 10.647, 8.041], [2.178, 4.186, 8.836], [1.998, 4.368, 3.414], [0.559, 9.93, 6.065], [8.67, 7.786, 8.468], [2.616, 7.84, 7.954], [5.479, 8.306, 10.195], [10.396, 1.41, 3.308], [7.885, 9.972, 5.411], [0.246, 5.767, 6.663], [7.299, 5.178, 1.163], [4.449, 3.599, 0.898], [2.351, 7.446, 4.81], [4.774, 2.927, 6.449], [7.587, 7.178, 3.987], [0.359, 9.599, 9.349], [10.209, 4.198, 0.727], [5.212, 0.653, 0.26], [7.448, 4.895, 6.621], [5.131, 9.763, 2.984], [1.895, 9.392, 2.157], [4.279, 6.713, 2.317]], "Zn": [[5.409, 5.5, 9.2], [9.333, 4.436, 3.754], [1.938, 6.583, 0.334], [9.866, 7.473, 1.124], [2.98, 1.491, 3.856], [8.029, 9.681, 1.988], [9.189, 1.364, 0.288], [8.76, 2.121, 5.962], [7.214, 3.049, 9.143], [7.433, 2.094, 2.625], [5.31, 4.713, 4.257], [5.657, 7.517, 6.781], [1.564, 2.333, 6.202], [3.868, 10.362, 6.04]]}}, "structure_relaxed_by_dft": {"cubic_cell_side_angstrom": 10.683, "positions_angstrom": {"O": [[3.726, 3.312, 4.599], [1.747, 9.828, 7.838], [0.533, 3.883, 7.452], [3.626, 8.293, 6.189], [8.365, 3.496, 1.62], [0.134, 2.295, 1.342], [9.187, 5.245, 5.568], [2.841, 2.852, 2.044], [6.111, 9.357, 6.409], [3.427, 8.452, 3.189], [8.391, 3.265, 7.491], [9.912, 0.602, 9.412], [4.46, 0.346, 4.301], [6.715, 1.207, 9.613], [7.768, 0.665, 6.798], [5.693, 2.011, 1.718], [7.009, 10.305, 3.651], [2.121, 0.506, 5.572], [3.757, 10.519, 1.601], [2.798, 5.432, 1.836], [3.885, 7.714, 0.646], [8.683, 8.027, 2.547], [1.017, 7.707, 1.664], [0.152, 4.765, 2.561], [1.378, 10.337, 0.3], [3.728, 4.738, 10.0], [6.224, 4.029, 10.509], [4.737, 10.049, 9.404], [7.074, 8.955, 8.999], [9.761, 10.614, 4.704], [1.568, 7.9, 9.601], [9.045, 5.829, 0.44], [1.461, 0.579, 2.708], [1.016, 4.953, 10.328], [9.165, 3.12, 9.933], [6.428, 3.457, 5.32], [7.147, 6.458, 7.904], [3.761, 1.981, 10.447], [6.354, 6.637, 0.098], [9.796, 9.25, 7.547], [1.031, 7.728, 6.421], [5.386, 4.921, 2.205], [1.012, 2.735, 4.265], [6.31, 6.184, 5.377], [3.006, 3.1, 7.3], [9.836, 6.236, 8.197], [8.831, 2.499, 4.07], [9.529, 8.52, 10.194], [5.792, 4.124, 7.757], [1.272, 5.648, 4.859], [3.726, 6.041, 4.187], [4.574, 7.337, 8.541], [10.542, 1.377, 6.718], [2.209, 5.849, 7.643], [8.858, 0.682, 1.996], [1.162, 8.947, 4.187], [1.335, 2.4, 9.515], [6.208, 9.703, 1.079], [8.456, 8.082, 5.493], [5.872, 7.81, 3.084], [7.749, 5.425, 3.14], [4.888, 1.047, 7.082]], "Sn": [[1.91, 1.569, 0.638], [10.226, 2.358, 8.417], [6.3, 10.632, 8.04], [2.181, 4.176, 8.815], [1.998, 4.358, 3.41], [0.555, 9.935, 6.06], [8.659, 7.766, 8.48], [2.611, 7.834, 7.944], [5.461, 8.3, 10.186], [10.374, 1.405, 3.288], [7.878, 9.956, 5.408], [0.245, 5.763, 6.654], [7.288, 5.167, 1.161], [4.429, 3.611, 0.895], [2.341, 7.442, 4.8], [4.767, 2.915, 6.426], [7.593, 7.157, 3.992], [0.353, 9.588, 9.34], [10.191, 4.191, 0.719], [5.198, 0.66, 0.257], [7.434, 4.884, 6.611], [5.132, 9.766, 2.987], [1.907, 9.379, 2.146], [4.288, 6.714, 2.323]], "Zn": [[5.413, 5.495, 9.177], [9.345, 4.435, 3.758], [1.95, 6.566, 0.326], [9.87, 7.445, 1.144], [2.971, 1.484, 3.843], [8.022, 9.66, 1.969], [9.122, 1.372, 0.272], [8.741, 2.114, 5.938], [7.202, 3.053, 9.127], [7.409, 2.091, 2.638], [5.306, 4.697, 4.247], [5.636, 7.501, 6.766], [1.561, 2.337, 6.182], [3.868, 10.345, 6.037]]}}, "run_times": ["melt and quench on the learned potential PET-MAD-S 1.6 (100 atoms): 3,950 s on 16 vCPUs (AMD EPYC).", "r²SCAN response to a field in our DFT code, 4 runs (100 atoms): 28 to 31 s each on one H100."]}